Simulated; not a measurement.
{"formula": "LuTi2Ga4", "space_group": "I4/mmm", "property": "relaxed structure and formation energy", "method": {"name": "r²SCAN", "program": "dft", "known_error": "On alloys and other crystals with few anions or none in our tests, it missed measured formation enthalpies by 0.05 eV per atom and volumes by 1.5% on average. Its competing phases and elements may have used one too. Put on one zero, their energies agreed within 0.13 meV per atom in nine of ten, but about one magnetic run in fifty ended in another state."}, "notes": ["A learned potential took the relaxation's first steps, and DFT finished it. No distortion of lower symmetry was looked for, except any that an order of spins or orbitals brings, so the crystal may be unstable against one.", "The hull is built from a list of measured and predicted phases of these elements, in the same method. Most of those were relaxed by a learned potential and then loosely by DFT, which in a few left the potential's cell as it was.", "In our tests the cohesive energies of 22 transition metals missed by 0.4 eV per atom on average, and a compound carries its elements' errors in proportion.", "The states at the Fermi level are averaged over about 0.1 eV.", "Our list of phases has no other structure of this formula, so none was compared.", "r²SCAN can give a metal moments that are too large, or that the real one lacks, and can choose the wrong order."], "structure": {"cell": {"a": 6.615, "c": 5.518}, "sites": [["Lu", "2a", 0, 0, 0], ["Ti", "4d", 0, 0.5, 0.25], ["Ga", "8h", 0.3042, 0.3042, 0]], "relaxed_in": "r²SCAN", "before_relaxation": {"source": "a calculated one from the Materials Project", "space_group": "I4/mmm", "cell": {"a": 6.649, "c": 5.427}, "sites": [["Lu", "2a", 0, 0, 0], ["Ti", "4d", 0, 0.5, 0.25], ["Ga", "8h", 0.3028, 0.3028, 0]]}}, "values": {"formation_energy_eV_per_atom": -0.583, "energy_above_hull_meV_per_atom": 0, "cohesive_energy_eV_per_atom": 4.16, "band_gap_eV": 0.0, "states_at_fermi_level_per_eV_per_atom": 0.49, "unenhanced_sommerfeld_coefficient_mJ_per_K2_per_mol_of_atoms": 1.15, "density_g_per_cm3": 7.56, "volume_Å3_per_atom": 17.25, "magnetic_order": "antiferromagnetic", "kind_of_order_is_decided_in_this_method": true, "net_moment_μB_per_formula_unit": 0.0, "dimensions_of_bonding": 3, "is_polar": false, "nearest_neighbours_Å": {"Ga–Ga": 2.59, "Ti–Ti": 2.76, "Lu–Ga": 2.85}, "neighbours": {"Lu": "12 Ga (4 at 2.85 and 8 at 3.31 Å)", "Ti": "2 Ti at 2.76 Å and 8 Ga at 2.76 Å", "Ga": "4 Ga (2 at 2.59 and 2 at 2.94 Å), 4 Ti at 2.76 Å and 3 Lu (1 at 2.85 and 2 at 3.31 Å)"}, "shortest_distances_of_other_pairs_Å": {"Lu–Ti": 3.58}, "lowest_mixture_of_other_formulas": [{"formula": "Lu3Ga5", "space_group": "Pnma", "share_of_atoms": 0.381, "formation_energy_eV_per_atom": -0.662, "structure_is_from": "the Materials Project"}, {"formula": "TiGa", "space_group": "P4/mmm", "share_of_atoms": 0.381, "formation_energy_eV_per_atom": -0.527, "structure_is_from": "the Materials Project"}, {"formula": "Ti2Ga3", "space_group": "P4/m", "share_of_atoms": 0.238, "formation_energy_eV_per_atom": -0.507, "structure_is_from": "the Materials Project"}], "energy_above_that_mixture_meV_per_atom": -10}, "notes_on_the_results": {"notes": ["The formation energy is relative to hcp Lu (ferromagnetic in r²SCAN, unlike the real metal; the moments lower it by about 25 meV per atom), ω-Ti (lower in r²SCAN than its usual form) and α-Ga.", "The relaxed crystal is itself among the listed phases, one from the Materials Project, and the Materials Project or the COD lists a sample in its space group."]}, "run_times": {"relaxation_and_ground_state": ["r²SCAN single point, 10 runs: from 9 s (7 atoms, 7×7×7 k-mesh, light settings) to 31 s (7 atoms, 720 k-points, spin-polarised) on 4 vCPUs (AMD EPYC), summing to 3.1 min.", "r²SCAN single point, 7 runs (spin-polarised): from 9 s (14 atoms, 180 k-points, light settings) to 19 s (28 atoms, 108 k-points, light settings) on 16 vCPUs (AMD EPYC), summing to 93 s.", "r²SCAN relaxation, 3 runs (spin-polarised, 5 steps): from 10 s (7 atoms, 7×7×7 k-mesh) to 25 s (14 atoms, 360 k-points) on 16 vCPUs (AMD EPYC), summing to 45 s.", "r²SCAN single point with band energies (14 atoms, 360 k-points, bands at 106 k-points, spin-polarised): 25 s on 16 vCPUs (AMD EPYC).", "Together these used 56 vCPU-minutes."]}}